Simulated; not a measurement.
{"formula": "Cu2As2O7", "space_group": "C2/m", "property": "magnetic ordering temperature, exchange couplings and magnons", "method": {"name": "r²SCAN+U (U = 3 eV on Cu) fit to collinear orders' energies, with a classical Monte Carlo", "program": "The DFT code and UppASD 6.0.2", "known_error": "Our tests had too few crystals with such spins to give its error."}, "notes": ["The couplings are from the energies of collinear orders, with the relaxed crystal held. 20 runs were made, in cells of up to 22 atoms. The k-meshes have 36 to 80 points.", "The magnons are from linear spin-wave theory without anisotropy.", "Without a U, this fit gave KCuF₃ five times its measured temperature, so with spins on Cu its temperatures may be far too high.", "The Curie–Weiss temperature is much rougher than an ordering temperature, and can have the wrong sign where couplings compete.", "A coupling's neighbours are the number of such pairs that an atom of its first site has, on average.", "With the same couplings, quantum spins S would have mean-field and Curie–Weiss temperatures (S + 1)/S times as large as these classical ones.", "With a U the couplings and magnons may still be too strong. Classical spins order too low, which can hide that in the temperature.", "The remaining notes are on the crystal's structure and ground state.", "A real form can lie above another if it is made at high pressure or temperature. DFT can also misrank two forms, as r²SCAN puts rutile above anatase, and hcp Co above bcc.", "In our tests on ten oxides and oxychlorides of divalent Cu, the gap in r²SCAN with a U missed measured ones by 0.4 eV on average, and was from 1.0 too narrow to 0.4 too wide.", "r²SCAN+U can choose the wrong magnetic order, or give one to a crystal that really has none."], "caution": "Some of these results are doubtful; see the notes after them.", "values": {"neel_temperature_K": 31, "mean_field_temperature_K": 51, "curie_weiss_temperature_K": -53, "model_keeps_the_order": true, "magnon_bandwidth_meV": 29, "fastest_magnon_speed_km_per_s": 17, "slowest_magnon_speed_km_per_s": 0.52, "mean_spins_with_what_they_induce_μB": {"Cu": 1.0}, "chief_couplings": [{"pair": "Cu–Cu", "distance_Å": 3.07, "neighbours": 1, "spins": "opposed", "J_meV": -4.36}, {"pair": "Cu–Cu", "distance_Å": 3.73, "neighbours": 2, "spins": "parallel", "J_meV": 0.25}, {"pair": "Cu–Cu", "distance_Å": 5.04, "neighbours": 2, "spins": "parallel", "J_meV": -0.28}, {"pair": "Cu–Cu", "distance_Å": 5.18, "neighbours": 1, "spins": "opposed", "J_meV": -3.55}, {"pair": "Cu–Cu", "distance_Å": 5.46, "neighbours": 4, "spins": "opposed", "J_meV": -0.03}, {"pair": "Cu–Cu", "distance_Å": 6.43, "neighbours": 4, "spins": "opposed", "J_meV": -1.34}, {"pair": "Cu–Cu", "distance_Å": 7.15, "neighbours": 2, "spins": "parallel", "J_meV": -0.08}]}, "measured": ["Measured on Cu2As2O7 (C2/c): Néel temperature 10 K (roughly, from the magnetic susceptibility, on a single crystal)."], "structure": {"cell": {"a": 7.153, "b": 8.254, "c": 4.886, "beta": 110.78}, "sites": [["Cu", "4g", 0, 0.314, 0], ["As", "4i", 0.2085, 0, 0.4041], ["O", "2c", 0, 0, 0.5], ["O", "4i", 0.4002, 0, 0.7302], ["O", "8j", 0.2101, 0.1675, 0.2156]], "relaxed_in": "r²SCAN+U (U = 3 eV on Cu)", "starting_structure": "a calculated one from the Materials Project"}, "ground_state": {"method": "r²SCAN+U", "program": "dft", "energy_above_hull_meV_per_atom": 15, "magnetic_order": "antiferromagnetic"}, "notes_on_the_results": {"notes": ["They are fitted to E = −Σ J e·e over pairs of unit vectors, so a positive J favours parallel spins. There are 11 couplings, out to 7.2 Å, which take in those of longer bonds. Of the couplings, 4 are too small to tell from none, and taken as none. The fit has no separate term for one bond within that reach. The fit misses the energies by 0.06 meV per spin, where those energies span 14 meV per spin.", "All of one atom's couplings add up to: Cu +13.2 meV. In such a sum each counts as positive where it favours this order. In the model, parallel spins lie 13 meV per spin above this order, with the structure held.", "In the model this order is stable against every small turn, so no spiral, canting or other order lies lower.", "In one direction its order has next to no stiffness, since its layers or chains are hardly coupled or since couplings cancel, and a lone layer or chain of such spins never quite orders. So the Monte Carlo's figure is only an estimate: the temperature at which the order spreads across the finite sample that was simulated, or across one of its layers. Whether and where the real crystal orders would depend on its anisotropy and on quantum fluctuations, which are left out.", "The remaining notes are on the crystal's structure and ground state.", "Another structure of this formula, a measured one (COD 4505377) in space group C2/c, lies 11 meV per atom below the crystal."]}, "run_times": {"this_property": ["r²SCAN+U single point, 10 runs (spin-polarised): from 14 s (11 atoms, 80 k-points) to 49 s (22 atoms, 40 k-points) on 4 vCPUs (AMD EPYC), summing to 4.3 min.", "r²SCAN+U single point, 10 runs (22 atoms, spin-polarised): from 8 s (45 k-points) to 18 s (40 k-points) on 16 vCPUs (AMD EPYC), summing to 1.9 min.", "UppASD, classical Heisenberg Monte Carlo temperature scan with the model's ground state and spin waves (4 spins and 32 couplings per cell, supercells of some thousands of spins): 76 s on 16 vCPUs (AMD EPYC).", "Together these used 68 vCPU-minutes."]}}